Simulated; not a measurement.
{"material": "monolayer HfSe₂ on ZrTe₂", "family": "contacts to monolayer semiconductors", "design": {"channel": "HfSe2", "contact": "ZrTe2", "face": null}, "system": "monolayer HfSe₂ on ZrTe₂", "channel": "HfSe₂", "contact": "ZrTe₂", "contact_structure": "1T", "contact_face": "(0001)", "method": "One unstrained sheet on a slab of the contact, relaxed in r²SCAN+rVV10 by our DFT code, with 0.1 eV of Gaussian smearing, from a structure that the learned potential PET-MAD had chosen and relaxed. The free sheet's HSE06 band edges, with spin–orbit shifts from r²SCAN in VASP, are placed by the electrostatic potential at the sheet's innermost atoms. The values are the cells' weighted mean.", "check_against_measurements": {"summary": "Against published spectra of 18 monolayers on clean conductors (such as those of Bruix et al.), hole barriers were 0.20 eV off (root mean square, and 0.64 at worst), and the change from one channel to another 0.13 eV off, while three monolayer transistors' electron barriers (Xing et al. and Liu et al.) were 0.16 to 0.63 eV under the calculated ones. The change from one contact to another is much less sure: in those spectra it was 0.23 eV off, no better than predicting no change (0.20), and in devices, mostly of thicker flakes that were calculated as one sheet, it was 0.34 eV off against 0.42, a gain that rests on one laboratory's series, with only 5 of 14 large calculated changes measured at half their size or more. One more measured contact gave no result, as its relaxation didn't settle. A later comparison, with one spectrum each of MoSSe, WSSe, PtTe₂, phosphorene, arsenene and PbI₂ (such as that of Sakano et al.), was worse: their hole barriers were 0.38 eV off (0.73 for phosphorene), and a change of channel 0.41 eV, against 0.73 for predicting none. Beyond those, only the dichalcogenides of Mo and W, PtSe₂, InSe and GaSe were compared. The other properties, the metallic compounds and most of the other contacts weren't.", "properties": {"electron barrier": {"bar": "missed, with an error of 0.23 eV in a change of contact in spectra, against 0.20 for predicting no change, though it met the bar in devices and, over all the spectra, for a change of channel", "least_change_taken_as_resolved": "0.45 eV"}, "hole barrier": {"bar": "missed, with an error of 0.23 eV in a change of contact in spectra, against 0.20 for predicting no change, though it met the bar in devices and, over all the spectra, for a change of channel", "least_change_taken_as_resolved": "0.45 eV"}}, "failed": {"a barrier's change between two contacts, against spectra": "an error in a change of 0.23 eV, against a bar of 0.40 and 0.20 for predicting no change, though it beat that against devices"}}, "limits": "This is an ideal, clean and static contact to an undoped sheet, unlike a metal that is evaporated straight onto one. The free sheet's edges are moved rigidly, which leaves out the contact's screening of the gap and the mixing of their states. Barriers read from transistors can be far lower. Only pure Fe, Co and Ni have spin, and no charge density wave is looked for, though a contact's free top layer can relax into one. The sheet can shift one thin slab's work function by up to about 0.3 eV.", "definitions": "The electron barrier is the sheet's conduction edge less the Fermi level, and the hole barrier the Fermi level less its valence edge. The spacing is between the two facing planes of atoms. The work of separation parts the two without letting either relax.", "free_sheet": {"structure": "1T", "lattice_A": [3.754, 3.754], "ionisation_energy_eV": 5.908, "electron_affinity_eV": 4.772}, "values": {"electron_barrier_eV": 0.309, "hole_barrier_eV": 0.827, "work_function_of_slab_underside_eV": 5.032, "vacuum_level_change_on_adding_sheet_eV": 0.049, "rigid_work_of_separation_J_per_m2": 0.239, "spacing_between_outer_planes_A": 3.521}, "cells": [{"contact_thickness": "2 layers", "contact_strains": [-0.0209, -0.0209], "area_A2": 158.7, "weight": 0.676, "values": {"electron_barrier_eV": 0.282, "hole_barrier_eV": 0.854, "work_function_of_slab_underside_eV": 4.984, "vacuum_level_change_on_adding_sheet_eV": 0.069, "rigid_work_of_separation_J_per_m2": 0.245, "spacing_between_outer_planes_A": 3.526}, "largest_force_eV_per_A": 0.007, "structure_from_learned_potential": {"cell_A": [[-9.386, -9.754, 0.0], [3.754, -13.006, 0.0], [0.0, 0.0, 31.331]], "symbols": ["Hf", "Se", "Se", "Hf", "Se", "Se", "Hf", "Se", "Se", "Hf", "Se", "Se", "Hf", "Se", "Se", "Hf", "Se", "Se", "Hf", "Se", "Se", "Hf", "Se", "Se", "Hf", "Se", "Se", "Hf", "Se", "Se", "Hf", "Se", "Se", "Hf", "Se", "Se", "Hf", "Se", "Se", "Te", "Te", "Te", "Te", "Te", "Te", "Te", "Te", "Te", "Te", "Te", "Te", "Zr", "Zr", "Zr", "Zr", "Zr", "Zr", "Zr", "Zr", "Zr", "Zr", "Zr", "Zr", "Te", "Te", "Te", "Te", "Te", "Te", "Te", "Te", "Te", "Te", "Te", "Te", "Te", "Te", "Te", "Te", "Te", "Te", "Te", "Te", "Te", "Te", "Te", "Te", "Zr", "Zr", "Zr", "Zr", "Zr", "Zr", "Zr", "Zr", "Zr", "Zr", "Zr", "Zr", "Te", "Te", "Te", "Te", "Te", "Te", "Te", "Te", "Te", "Te", "Te", "Te"], "positions_A": [[-7.704, -34.657, 22.75], [-7.701, -32.496, 24.32], [-5.834, -33.562, 21.198], [-9.581, -31.4, 22.779], [-9.582, -29.226, 24.329], [-7.694, -30.313, 21.246], [-11.446, -28.142, 22.759], [-11.447, -25.966, 24.296], [-9.548, -27.068, 21.216], [-5.82, -31.413, 22.783], [-5.801, -29.235, 24.331], [-3.954, -30.33, 21.208], [-7.688, -28.15, 22.797], [-7.686, -25.956, 24.309], [-5.812, -27.086, 21.217], [-9.566, -24.893, 22.744], [-9.565, -22.722, 24.289], [-7.685, -23.822, 21.171], [-3.932, -28.162, 22.763], [-3.937, -25.975, 24.295], [-2.067, -27.076, 21.182], [-5.811, -24.9, 22.738], [-5.815, -22.723, 24.277], [-3.934, -23.814, 21.168], [-7.696, -21.652, 22.726], [-7.677, -19.493, 24.297], [-5.82, -20.56, 21.162], [-2.068, -24.903, 22.736], [-2.085, -22.734, 24.296], [-0.192, -23.798, 21.2], [-3.942, -21.645, 22.724], [-3.943, -19.483, 24.289], [-2.047, -20.545, 21.199], [-5.814, -18.403, 22.736], [-5.801, -16.235, 24.295], [-3.928, -17.312, 21.182], [-3.938, -15.146, 22.733], [-3.948, -12.978, 24.291], [-2.058, -14.054, 21.179], [-0.012, 0.004, 17.683], [-4.712, -4.888, 17.638], [-0.967, -3.789, 17.642], [-5.627, -8.679, 17.651], [-1.883, -7.578, 17.612], [1.86, -6.475, 17.642], [-6.576, -12.455, 17.659], [-2.807, -11.376, 17.646], [0.938, -10.276, 17.66], [-3.767, -15.168, 17.657], [-0.017, -14.092, 17.661], [-4.702, -18.959, 17.667], [-8.771, -11.922, 15.858], [-4.082, -7.059, 15.827], [-0.321, -5.956, 15.824], [-5.005, -10.851, 15.844], [-1.246, -9.765, 15.834], [2.499, -8.669, 15.852], [-5.951, -14.63, 15.843], [-2.196, -13.559, 15.845], [1.56, -12.47, 15.866], [-3.146, -17.35, 15.845], [0.606, -16.265, 15.839], [-4.077, -21.146, 15.866], [-7.209, -10.29, 14.04], [-2.518, -5.41, 14.015], [1.244, -4.315, 14.025], [-3.448, -9.216, 14.02], [0.314, -8.124, 14.021], [-5.329, -16.793, 14.028], [-4.386, -13.001, 14.025], [-0.622, -11.923, 14.031], [-6.263, -20.59, 14.045], [-1.579, -15.712, 14.024], [2.181, -14.618, 14.038], [-2.526, -19.511, 14.029], [0.0, 0.0, 10.624], [-4.693, -4.877, 10.624], [-0.939, -3.793, 10.624], [-5.632, -8.671, 10.624], [-1.877, -7.587, 10.624], [1.877, -6.503, 10.624], [-6.57, -12.464, 10.624], [-2.816, -11.38, 10.624], [0.939, -10.296, 10.624], [-3.754, -15.174, 10.624], [0.0, -14.09, 10.624], [-4.693, -18.967, 10.624], [-8.76, -11.922, 8.814], [-4.067, -7.045, 8.814], [-0.313, -5.961, 8.814], [-5.006, -10.838, 8.814], [-1.252, -9.754, 8.814], [2.503, -8.671, 8.814], [-5.945, -14.632, 8.814], [-2.19, -13.548, 8.814], [1.564, -12.464, 8.814], [-3.129, -17.341, 8.814], [0.626, -16.257, 8.814], [-4.067, -21.134, 8.814], [-7.196, -10.296, 7.0], [-2.503, -5.419, 7.0], [1.252, -4.335, 7.0], [-3.442, -9.212, 7.0], [0.313, -8.129, 7.0], [-5.319, -16.799, 7.0], [-4.38, -13.006, 7.0], [-0.626, -11.922, 7.0], [-6.257, -20.593, 7.0], [-1.564, -15.715, 7.0], [2.19, -14.632, 7.0], [-2.503, -19.509, 7.0]]}, "structure_after_dft": {"cell_A": [[-9.386, -9.754, 0.0], [3.754, -13.006, 0.0], [0.0, 0.0, 31.331]], "symbols": ["Hf", "Se", "Se", "Hf", "Se", "Se", "Hf", "Se", "Se", "Hf", "Se", "Se", "Hf", "Se", "Se", "Hf", "Se", "Se", "Hf", "Se", "Se", "Hf", "Se", "Se", "Hf", "Se", "Se", "Hf", "Se", "Se", "Hf", "Se", "Se", "Hf", "Se", "Se", "Hf", "Se", "Se", "Te", "Te", "Te", "Te", "Te", "Te", "Te", "Te", "Te", "Te", "Te", "Te", "Zr", "Zr", "Zr", "Zr", "Zr", "Zr", "Zr", "Zr", "Zr", "Zr", "Zr", "Zr", "Te", "Te", "Te", "Te", "Te", "Te", "Te", "Te", "Te", "Te", "Te", "Te", "Te", "Te", "Te", "Te", "Te", "Te", "Te", "Te", "Te", "Te", "Te", "Te", "Zr", "Zr", "Zr", "Zr", "Zr", "Zr", "Zr", "Zr", "Zr", "Zr", "Zr", "Zr", "Te", "Te", "Te", "Te", "Te", "Te", "Te", "Te", "Te", "Te", "Te", "Te"], "positions_A": [[-7.697, -34.653, 22.669], [-7.699, -32.498, 24.248], [-5.832, -33.559, 21.115], [-9.575, -31.396, 22.702], [-9.581, -29.224, 24.256], [-7.694, -30.31, 21.166], [-11.446, -28.14, 22.678], [-11.446, -25.968, 24.223], [-9.547, -27.067, 21.134], [-5.816, -31.406, 22.703], [-5.801, -29.236, 24.259], [-3.953, -30.327, 21.128], [-7.686, -28.145, 22.716], [-7.682, -25.957, 24.236], [-5.81, -27.085, 21.135], [-9.565, -24.892, 22.664], [-9.563, -22.726, 24.216], [-7.685, -23.822, 21.09], [-3.931, -28.153, 22.687], [-3.932, -25.973, 24.224], [-2.066, -27.073, 21.103], [-5.808, -24.896, 22.655], [-5.813, -22.724, 24.204], [-3.933, -23.813, 21.086], [-7.692, -21.648, 22.642], [-7.678, -19.496, 24.225], [-5.819, -20.559, 21.08], [-2.061, -24.896, 22.656], [-2.082, -22.732, 24.224], [-0.189, -23.794, 21.119], [-3.939, -21.642, 22.642], [-3.944, -19.483, 24.216], [-2.047, -20.545, 21.118], [-5.814, -18.397, 22.657], [-5.801, -16.235, 24.224], [-3.93, -17.311, 21.1], [-3.936, -15.141, 22.656], [-3.944, -12.978, 24.218], [-2.057, -14.054, 21.099], [-0.006, 0.0, 17.616], [-4.708, -4.89, 17.574], [-0.959, -3.789, 17.579], [-5.624, -8.686, 17.588], [-1.874, -7.586, 17.559], [1.873, -6.483, 17.577], [-6.57, -12.462, 17.596], [-2.802, -11.386, 17.582], [0.946, -10.283, 17.591], [-3.76, -15.173, 17.59], [-0.012, -14.094, 17.596], [-4.695, -18.964, 17.601], [-8.765, -11.916, 15.793], [-4.074, -7.052, 15.768], [-0.316, -5.951, 15.766], [-5.002, -10.844, 15.779], [-1.244, -9.757, 15.77], [2.505, -8.662, 15.783], [-5.945, -14.622, 15.773], [-2.191, -13.552, 15.774], [1.563, -12.464, 15.798], [-3.14, -17.342, 15.776], [0.612, -16.257, 15.776], [-4.072, -21.137, 15.8], [-7.202, -10.295, 13.986], [-2.512, -5.416, 13.966], [1.249, -4.32, 13.973], [-3.441, -9.22, 13.968], [0.319, -8.126, 13.969], [-5.324, -16.796, 13.971], [-4.379, -13.005, 13.968], [-0.617, -11.928, 13.976], [-6.257, -20.595, 13.989], [-1.573, -15.718, 13.969], [2.187, -14.625, 13.985], [-2.517, -19.516, 13.977], [0.0, 0.0, 10.766], [-4.693, -4.877, 10.766], [-0.939, -3.793, 10.766], [-5.632, -8.671, 10.766], [-1.877, -7.587, 10.766], [1.877, -6.503, 10.766], [-6.57, -12.464, 10.766], [-2.816, -11.38, 10.766], [0.939, -10.296, 10.766], [-3.754, -15.174, 10.766], [0.0, -14.09, 10.766], [-4.693, -18.967, 10.766], [-8.76, -11.922, 8.963], [-4.067, -7.045, 8.963], [-0.313, -5.961, 8.963], [-5.006, -10.838, 8.963], [-1.252, -9.754, 8.963], [2.503, -8.671, 8.963], [-5.945, -14.632, 8.963], [-2.19, -13.548, 8.963], [1.564, -12.464, 8.963], [-3.129, -17.341, 8.963], [0.626, -16.257, 8.963], [-4.067, -21.134, 8.963], [-7.196, -10.296, 7.152], [-2.503, -5.419, 7.152], [1.252, -4.335, 7.152], [-3.442, -9.212, 7.152], [0.313, -8.129, 7.152], [-5.319, -16.799, 7.152], [-4.38, -13.006, 7.152], [-0.626, -11.922, 7.152], [-6.257, -20.593, 7.152], [-1.564, -15.715, 7.152], [2.19, -14.632, 7.152], [-2.503, -19.509, 7.152]]}}, {"contact_thickness": "2 layers", "contact_strains": [0.0436, 0.0436], "area_A2": 195.32, "weight": 0.324, "values": {"electron_barrier_eV": 0.365, "hole_barrier_eV": 0.771, "work_function_of_slab_underside_eV": 5.131, "vacuum_level_change_on_adding_sheet_eV": 0.008, "rigid_work_of_separation_J_per_m2": 0.228, "spacing_between_outer_planes_A": 3.511}, "largest_force_eV_per_A": 0.004, "structure_from_learned_potential": {"cell_A": [[15.018, 0.0, 0.0], [-7.509, 13.006, 0.0], [0.0, 0.0, 30.75]], "symbols": ["Hf", "Se", "Se", "Hf", "Se", "Se", "Hf", "Se", "Se", "Hf", "Se", "Se", "Hf", "Se", "Se", "Hf", "Se", "Se", "Hf", "Se", "Se", "Hf", "Se", "Se", "Hf", "Se", "Se", "Hf", "Se", "Se", "Hf", "Se", "Se", "Hf", "Se", "Se", "Hf", "Se", "Se", "Hf", "Se", "Se", "Hf", "Se", "Se", "Hf", "Se", "Se", "Te", "Te", "Te", "Te", "Te", "Te", "Te", "Te", "Te", "Te", "Te", "Te", "Te", "Zr", "Zr", "Zr", "Zr", "Zr", "Zr", "Zr", "Zr", "Zr", "Zr", "Zr", "Zr", "Zr", "Te", "Te", "Te", "Te", "Te", "Te", "Te", "Te", "Te", "Te", "Te", "Te", "Te", "Te", "Te", "Te", "Te", "Te", "Te", "Te", "Te", "Te", "Te", "Te", "Te", "Te", "Zr", "Zr", "Zr", "Zr", "Zr", "Zr", "Zr", "Zr", "Zr", "Zr", "Zr", "Zr", "Zr", "Te", "Te", "Te", "Te", "Te", "Te", "Te", "Te", "Te", "Te", "Te", "Te", "Te"], "positions_A": [[0.484, 0.206, 22.146], [0.47, 2.368, 23.716], [2.359, 1.306, 20.598], [-1.403, 3.465, 22.163], [-1.41, 5.628, 23.733], [0.484, 4.565, 20.64], [-3.27, 6.723, 22.164], [-3.273, 8.893, 23.716], [-1.37, 7.81, 20.641], [-5.139, 9.969, 22.147], [-5.143, 12.138, 23.7], [-3.248, 11.052, 20.598], [4.241, 0.212, 22.148], [4.251, 2.373, 23.712], [6.125, 1.292, 20.587], [2.352, 3.452, 22.184], [2.367, 5.618, 23.75], [4.223, 4.547, 20.626], [0.483, 6.716, 22.214], [0.487, 8.9, 23.75], [2.366, 7.792, 20.665], [-1.383, 9.979, 22.184], [-1.384, 12.16, 23.711], [0.511, 11.038, 20.626], [8.008, 0.215, 22.148], [8.007, 2.386, 23.695], [9.887, 1.289, 20.58], [6.118, 3.453, 22.15], [6.139, 5.615, 23.72], [7.988, 4.545, 20.579], [4.244, 6.699, 22.2], [4.264, 8.883, 23.741], [6.108, 7.783, 20.62], [2.38, 9.964, 22.201], [2.373, 12.156, 23.72], [4.249, 11.031, 20.622], [11.758, 0.208, 22.153], [11.737, 2.383, 23.701], [13.627, 1.303, 20.593], [9.872, 3.463, 22.129], [9.873, 5.622, 23.701], [11.757, 4.566, 20.591], [8.0, 6.704, 22.152], [8.015, 8.876, 23.708], [9.88, 7.801, 20.594], [6.133, 9.954, 22.17], [6.125, 12.138, 23.708], [7.996, 11.042, 20.59], [0.016, 0.013, 17.104], [4.057, 1.008, 17.103], [1.184, 4.006, 17.073], [-1.723, 6.996, 17.078], [-4.621, 10.01, 17.102], [8.09, 2.015, 17.119], [5.221, 5.031, 17.088], [2.316, 8.021, 17.05], [-0.588, 11.008, 17.082], [12.146, 2.999, 17.111], [9.256, 6.014, 17.113], [6.358, 9.036, 17.088], [3.459, 12.021, 17.092], [1.754, 1.657, 15.416], [5.794, 2.672, 15.423], [2.915, 5.668, 15.397], [-0.006, 8.667, 15.395], [-2.893, 11.67, 15.419], [9.832, 3.662, 15.432], [6.958, 6.683, 15.417], [4.052, 9.689, 15.399], [1.149, 12.683, 15.418], [-1.144, 4.647, 15.411], [-4.039, 7.663, 15.421], [8.098, 10.678, 15.42], [12.719, 0.664, 15.424], [-0.565, 2.332, 13.724], [3.488, 3.335, 13.721], [0.584, 6.336, 13.719], [-2.318, 9.348, 13.719], [-5.189, 12.348, 13.717], [7.529, 4.347, 13.734], [4.647, 7.354, 13.719], [1.734, 10.364, 13.719], [6.356, 0.349, 13.727], [11.556, 5.337, 13.731], [8.678, 8.354, 13.722], [5.793, 11.362, 13.718], [10.406, 1.35, 13.733], [0.0, 0.0, 10.374], [4.043, 1.0, 10.374], [1.155, 4.002, 10.374], [-1.733, 7.003, 10.374], [-4.621, 10.004, 10.374], [8.086, 2.001, 10.374], [5.198, 5.002, 10.374], [2.31, 8.004, 10.374], [-0.578, 11.005, 10.374], [12.13, 3.001, 10.374], [9.242, 6.003, 10.374], [6.354, 9.004, 10.374], [3.466, 12.005, 10.374], [1.733, 1.667, 8.687], [5.776, 2.668, 8.687], [2.888, 5.669, 8.687], [0.0, 8.671, 8.687], [-2.888, 11.672, 8.687], [9.819, 3.668, 8.687], [6.931, 6.67, 8.687], [4.043, 9.671, 8.687], [1.155, 12.672, 8.687], [-1.155, 4.669, 8.687], [-4.043, 7.67, 8.687], [8.086, 10.672, 8.687], [12.707, 0.667, 8.687], [-0.578, 2.334, 7.0], [3.466, 3.335, 7.0], [0.578, 6.336, 7.0], [-2.31, 9.338, 7.0], [-5.198, 12.339, 7.0], [7.509, 4.335, 7.0], [4.621, 7.337, 7.0], [1.733, 10.338, 7.0], [6.354, 0.334, 7.0], [11.552, 5.336, 7.0], [8.664, 8.337, 7.0], [5.776, 11.338, 7.0], [10.397, 1.334, 7.0]]}, "structure_after_dft": {"cell_A": [[15.018, 0.0, 0.0], [-7.509, 13.006, 0.0], [0.0, 0.0, 30.75]], "symbols": ["Hf", "Se", "Se", "Hf", "Se", "Se", "Hf", "Se", "Se", "Hf", "Se", "Se", "Hf", "Se", "Se", "Hf", "Se", "Se", "Hf", "Se", "Se", "Hf", "Se", "Se", "Hf", "Se", "Se", "Hf", "Se", "Se", "Hf", "Se", "Se", "Hf", "Se", "Se", "Hf", "Se", "Se", "Hf", "Se", "Se", "Hf", "Se", "Se", "Hf", "Se", "Se", "Te", "Te", "Te", "Te", "Te", "Te", "Te", "Te", "Te", "Te", "Te", "Te", "Te", "Zr", "Zr", "Zr", "Zr", "Zr", "Zr", "Zr", "Zr", "Zr", "Zr", "Zr", "Zr", "Zr", "Te", "Te", "Te", "Te", "Te", "Te", "Te", "Te", "Te", "Te", "Te", "Te", "Te", "Te", "Te", "Te", "Te", "Te", "Te", "Te", "Te", "Te", "Te", "Te", "Te", "Te", "Zr", "Zr", "Zr", "Zr", "Zr", "Zr", "Zr", "Zr", "Zr", "Zr", "Zr", "Zr", "Zr", "Te", "Te", "Te", "Te", "Te", "Te", "Te", "Te", "Te", "Te", "Te", "Te", "Te"], "positions_A": [[0.488, 0.211, 22.099], [0.472, 2.363, 23.684], [2.36, 1.316, 20.556], [-1.394, 3.468, 22.125], [-1.419, 5.622, 23.711], [0.489, 4.58, 20.615], [-3.265, 6.724, 22.125], [-3.279, 8.892, 23.683], [-1.357, 7.809, 20.615], [-5.138, 9.97, 22.099], [-5.142, 12.136, 23.654], [-3.24, 11.047, 20.556], [4.245, 0.215, 22.099], [4.257, 2.367, 23.675], [6.125, 1.292, 20.535], [2.358, 3.461, 22.156], [2.371, 5.612, 23.743], [4.217, 4.557, 20.595], [0.488, 6.72, 22.209], [0.486, 8.903, 23.743], [2.363, 7.791, 20.652], [-1.38, 9.977, 22.155], [-1.383, 12.162, 23.675], [0.517, 11.027, 20.595], [8.007, 0.214, 22.099], [8.011, 2.385, 23.646], [9.887, 1.286, 20.523], [6.12, 3.458, 22.1], [6.15, 5.608, 23.685], [7.985, 4.546, 20.523], [4.245, 6.706, 22.184], [4.271, 8.886, 23.725], [6.095, 7.78, 20.583], [2.378, 9.966, 22.185], [2.376, 12.166, 23.686], [4.241, 11.022, 20.584], [11.76, 0.212, 22.101], [11.735, 2.382, 23.655], [13.63, 1.31, 20.544], [9.877, 3.466, 22.069], [9.869, 5.618, 23.654], [11.766, 4.57, 20.544], [8.001, 6.71, 22.099], [8.015, 8.874, 23.665], [9.884, 7.799, 20.544], [6.13, 9.959, 22.129], [6.127, 12.14, 23.666], [7.993, 11.041, 20.544], [0.01, 0.002, 17.062], [4.051, 1.001, 17.063], [1.177, 3.995, 17.043], [-1.73, 6.988, 17.046], [-4.624, 10.004, 17.06], [8.085, 2.008, 17.083], [5.217, 5.019, 17.056], [2.311, 8.012, 17.031], [-0.594, 11.003, 17.052], [12.14, 2.991, 17.073], [9.252, 6.007, 17.075], [6.359, 9.027, 17.053], [3.456, 12.016, 17.06], [1.744, 1.664, 15.367], [5.786, 2.676, 15.38], [2.902, 5.674, 15.362], [-0.005, 8.672, 15.361], [-2.893, 11.675, 15.368], [9.825, 3.669, 15.39], [6.946, 6.682, 15.376], [4.046, 9.686, 15.365], [1.147, 12.683, 15.38], [-1.149, 4.657, 15.371], [-4.041, 7.668, 15.373], [8.093, 10.68, 15.366], [12.711, 0.668, 15.377], [-0.575, 2.327, 13.68], [3.48, 3.335, 13.681], [0.58, 6.331, 13.68], [-2.316, 9.338, 13.678], [-5.194, 12.341, 13.671], [7.522, 4.34, 13.692], [4.636, 7.346, 13.681], [1.729, 10.351, 13.683], [6.354, 0.344, 13.685], [11.553, 5.327, 13.689], [8.674, 8.34, 13.679], [5.78, 11.347, 13.677], [10.395, 1.34, 13.692], [0.0, 0.0, 10.465], [4.043, 1.0, 10.465], [1.155, 4.002, 10.465], [-1.733, 7.003, 10.465], [-4.621, 10.004, 10.465], [8.086, 2.001, 10.465], [5.198, 5.002, 10.465], [2.31, 8.004, 10.465], [-0.578, 11.005, 10.465], [12.13, 3.001, 10.465], [9.242, 6.003, 10.465], [6.354, 9.004, 10.465], [3.466, 12.005, 10.465], [1.733, 1.667, 8.776], [5.776, 2.668, 8.776], [2.888, 5.669, 8.776], [0.0, 8.671, 8.776], [-2.888, 11.672, 8.776], [9.819, 3.668, 8.776], [6.931, 6.67, 8.776], [4.043, 9.671, 8.776], [1.155, 12.672, 8.776], [-1.155, 4.669, 8.776], [-4.043, 7.67, 8.776], [8.086, 10.672, 8.776], [12.707, 0.667, 8.776], [-0.578, 2.334, 7.086], [3.466, 3.335, 7.086], [0.578, 6.336, 7.086], [-2.31, 9.338, 7.086], [-5.198, 12.339, 7.086], [7.509, 4.335, 7.086], [4.621, 7.337, 7.086], [1.733, 10.338, 7.086], [6.354, 0.334, 7.086], [11.552, 5.336, 7.086], [8.664, 8.337, 7.086], [5.776, 11.338, 7.086], [10.397, 1.334, 7.086]]}}], "run_times": ["starting structure from the learned potential PET-MAD, 2 runs (111 to 126 atoms): 35 to 43 s each on 16 vCPUs (AMD EPYC).", "r²SCAN+rVV10 relaxation in our DFT code, 2 runs (111 to 126 atoms): 1,023 to 1,904 s each on 60 vCPUs (Intel Xeon).", "r²SCAN+rVV10 single point in our DFT code, 2 runs (111 to 126 atoms): 269 to 317 s each on 60 vCPUs (Intel Xeon).", "r²SCAN+rVV10 single points on the whole and its two parts in our DFT code, 2 runs (111 to 126 atoms): 224 to 502 s each on 60 vCPUs (AMD EPYC, Intel Xeon)."]}